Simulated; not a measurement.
{"formula": "Sr2Mg6Zn3", "space_group": "P-62m", "property": "Bader charges", "method": {"name": "r²SCAN, with Bader's analysis of the density", "program": "our DFT code", "known_error": "In our tests on over 100 crystals, our DFT code's and VASP's mean charges of an element differed by 0.01 e in the median, and by about 0.3 e at most, in perchlorates, where our DFT code's match a calculation with all the electrons."}, "notes": ["Sites are numbered by element in the order of the structure's list, and are given only where an element's atoms differ by 0.05 e or more.", "A Bader charge is not an oxidation state: in a salt it's usually smaller, and in an alloy it also counts how the atoms share the space.", "Our own script averages the atoms' charges, and gives any maximum of the density on a bond between two like atoms of a non-metal or metalloid to those atoms.", "Electrons between the atoms, as in an electride, count as an atom's unless the density has a maximum there."], "values": {"mean_charges_e": {"Sr": 1.33, "Mg": 0.76, "Zn": -2.41}, "charges_of_unlike_sites_e": {"Mg1": 0.45, "Mg2": 1.07}, "mean_basin_volumes_Å3": {"Sr": 22.3, "Mg": 16.4, "Zn": 46.7}}, "structure": {"cell": {"a": 8.5, "c": 4.522}, "sites": [["Sr", "2c", "1/3", "2/3", 0], ["Mg", "3f", 0.2052, 0, 0], ["Mg", "3g", 0.7139, 0, 0.5], ["Zn", "3g", 0.3852, 0, 0.5]], "relaxed_in": "r²SCAN", "starting_structure": "a calculated one from the Alexandria database"}, "ground_state": {"method": "r²SCAN", "program": "our DFT code", "energy_above_hull_meV_per_atom": 77, "magnetic_order": "none"}, "run_times": {"this_property": ["Our DFT code, r²SCAN single point with Bader charges (11 atoms, 396 k-points): 40 s on 4 vCPUs (AMD EPYC)."]}}